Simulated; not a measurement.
{"material": "amorphous SiO₂/largely crystalline HfO₂ with an oxide layer of 75% Al and 25% Li", "family": "dipole layers between amorphous silica and largely crystalline hafnia", "design": {"dopant": "Al", "codopant": "Li", "share": 25}, "added_cations_1e14_per_cm2": {"Al": 5.44, "Li": 1.81}, "method": "Learned potentials made this structure. NEP89 quenched the two films, and PET-MAD relaxed them, and then, with every mass set to 25 u, melted the middle of the stack at 5000 K, held it at 3200 K for 4.5 ps, cooled it to 1400 K in 9 ps and then to 100 K, and relaxed it. r²SCAN at 500 eV (PAW, Γ point, dipole correction) then relaxed it for up to 12 steps, towards 0.12 eV/Å. Atoms tagged 0 stayed where the potentials put them, and those tagged 2 moved as one body. The undoped stacks' and crystalline oxides' values were calculated beforehand in the DFT code, with the same PAW files. A threshold shift is the vacuum step of a blank, which is the same stack with a layer of HfO₂, less this stack's.", "check_against_measurements": "This method missed its check: for six elements, differences between mean shifts were 0.32 V off, where 0.25 was allowed and predicting no change gives 0.44. That supports a large change's direction, and not its size. The other quantities are unchecked. Measured with Al alone, in other stacks: +40 mV for each 10¹⁴/cm² (Suarez-Segovia et al., IEEE Electron Device Letters), and +0.12 V for 0.56 nm of its oxide (Zheng et al., IEEE Transactions on Electron Devices, 2022). No measured shift was compared for Li.", "limits": "There is no silicon channel, gate metal or fixed charge, and the layer was put at the interface by hand. The potentials have no explicit long-range electrostatics. PET-MAD's energies favour large dipoles more than r²SCAN's do, so it probably exaggerates differences between layers. The slab's free faces can set its gap. The melt's height is fixed by an assumed volume for each oxide, which the added thickness mostly repeats.", "note": "This is one small glass. Its step scatters from glass to glass by 0.6 to 1.2 V, depending on the layer, so only the mean of many is a prediction. A state's shares are as the DFT code divides it among the atoms, and another division would give other shares.", "zero_of_the_shifts": "The blank only adds HfO₂ to HfO₂, which should shift nothing, yet its vacuum step lies 0.26 ± 0.05 V from that of the stack with no layer, for an unknown cause. So the zero of these shifts is unsure by about that much, and those from the blank were mostly more negative than the measured ones.", "threshold_shift_of_all_cells_V": {"mean": -0.305, "standard_error": 0.081, "cells": 128, "mean_from_the_stack_with_no_layer": -0.041}, "r2SCAN": {"vacuum_step_hafnia_less_silica_eV": -1.168, "slab_gap_eV": 4.25, "highest_filled_state_shares": {"Si": 0.01, "O": 0.93, "Hf": 0.04, "Al": 0.02, "Li": 0.0}, "lowest_empty_state_shares": {"Si": 0.0, "O": 0.4, "Hf": 0.6, "Al": 0.0, "Li": 0.0}, "threshold_shift_V": -0.914, "largest_force_left_eV_per_angstrom": 0.06, "dopants": {"Al": {"effective_coordination_number": 4.12, "oxygen_bond_angstrom": 1.785, "share_of_its_oxygens_on_Si": 0.48, "share_of_its_oxygens_on_Hf": 0.52}, "Li": {"effective_coordination_number": 2.06, "oxygen_bond_angstrom": 1.981, "share_of_its_oxygens_on_Si": 0.75, "share_of_its_oxygens_on_Hf": 0.5}}, "Si_O_Si_bridges": 41, "oxygens_on_one_Si": 14, "O_O_bonds": 0}, "structure_from_the_learned_potentials": {"cell_angstrom": [10.5, 10.5, 28.0], "elements": "Si Si Si O O Si O Si O O O O O Si O Si O Si O O O Si O O Si O O O O O Si Si Si O Si Si O Si O O O O Si O Si O O O O O Si Si O O O Si Si O O O Si O O Si O O O O O O O O Hf O O O Hf O O O O O O O O O O O Hf Hf O O O O Hf O Hf Hf Hf Hf Hf O O O O Hf O Hf O Hf Hf O O O O Hf O O Hf O Hf Hf Hf O O Hf Hf O Hf Hf O O O O Hf O O O O O O O O O Al O Li O Al Al Li Al O O O O Al O O Al O O", "tags": "100000100111101010100010000011111100110000011010001111111110111101101000122212212212222111111221112121211212122211211122211221112212212111221221111111111111111111", "positions_angstrom": [[4.229, 7.807, 11.305], [4.351, 6.326, 8.728], [2.448, 8.462, 7.88], [2.838, 4.144, 6.04], [7.627, 9.33, 5.182], [5.653, 1.527, 7.629], [5.209, 0.67, 8.929], [7.677, 0.293, 5.876], [6.146, 0.677, 6.31], [3.023, 6.156, 17.284], [7.838, 8.57, 13.312], [3.962, 6.543, 10.29], [5.683, 10.291, 12.845], [7.079, 5.138, 5.982], [7.468, 9.73, 10.984], [1.261, 4.443, 6.289], [0.695, 2.132, 9.348], [0.442, 7.311, 6.23], [4.051, 9.283, 10.634], [1.574, 8.473, 6.496], [0.241, 3.421, 5.488], [9.214, 2.897, 5.805], [8.708, 5.779, 12.166], [8.537, 1.519, 5.146], [8.112, 7.9, 5.812], [5.745, 7.101, 8.57], [7.882, 7.853, 7.433], [10.353, 6.924, 7.681], [9.726, 4.338, 10.01], [7.755, 4.534, 18.981], [0.003, 7.743, 9.149], [8.95, 10.156, 10.47], [6.688, 9.108, 12.254], [0.029, 6.696, 10.399], [7.291, 6.694, 8.422], [4.309, 4.074, 6.718], [9.478, 3.799, 15.292], [8.721, 2.519, 14.639], [3.362, 9.729, 8.228], [4.557, 2.524, 7.03], [8.149, 4.062, 5.42], [8.451, 0.153, 7.294], [8.473, 1.536, 8.162], [9.495, 8.955, 9.518], [3.904, 10.468, 9.547], [7.405, 5.312, 7.574], [1.466, 8.406, 9.156], [3.285, 7.091, 7.794], [7.002, 2.208, 8.232], [9.685, 7.836, 5.378], [4.906, 10.31, 14.312], [9.208, 5.748, 10.682], [8.042, 6.465, 9.795], [3.186, 7.485, 12.485], [1.564, 8.151, 15.257], [0.085, 0.99, 12.791], [1.811, 2.142, 10.555], [8.84, 1.043, 9.653], [1.298, 1.759, 12.024], [4.376, 4.826, 8.153], [0.773, 6.632, 15.16], [5.763, 7.831, 11.847], [1.883, 3.824, 10.45], [0.6, 3.78, 9.336], [0.984, 4.418, 7.909], [3.036, 1.18, 10.175], [5.98, 9.469, 15.148], [9.368, 2.627, 7.402], [9.919, 10.416, 11.753], [7.318, 6.586, 5.248], [1.026, 5.926, 5.652], [5.529, 4.662, 5.792], [1.24, 9.849, 18.661], [3.813, 6.315, 21.032], [6.3, 1.069, 22.791], [3.813, 9.815, 21.034], [6.643, 2.81, 18.782], [6.343, 6.316, 20.834], [1.096, 6.311, 20.855], [2.504, 4.519, 19.023], [6.3, 4.567, 22.788], [3.501, 1.062, 22.852], [3.418, 9.583, 14.286], [8.74, 8.063, 22.854], [1.055, 4.562, 22.811], [6.3, 8.072, 22.784], [9.07, 2.808, 21.04], [9.474, 2.104, 13.22], [6.446, 9.923, 18.721], [4.184, 7.833, 17.412], [4.782, 9.783, 17.403], [0.074, 2.712, 17.307], [5.192, 4.438, 19.148], [6.342, 9.822, 20.83], [2.352, 6.313, 22.435], [9.98, 6.741, 14.278], [1.415, 6.269, 18.635], [9.253, 4.471, 17.375], [10.188, 1.06, 21.335], [9.113, 1.117, 17.644], [7.593, 9.814, 22.419], [4.642, 1.292, 14.995], [1.097, 9.814, 20.854], [10.106, 9.778, 17.513], [5.153, 1.125, 19.16], [2.352, 2.811, 22.434], [7.062, 6.1, 14.512], [10.185, 4.56, 21.337], [8.759, 8.304, 16.003], [7.593, 6.313, 22.422], [2.352, 9.813, 22.435], [9.07, 9.811, 21.038], [0.007, 7.877, 19.069], [2.181, 10.484, 16.717], [6.345, 2.812, 20.832], [1.405, 2.796, 18.784], [8.003, 2.84, 17.257], [7.744, 1.092, 19.183], [7.593, 2.81, 22.421], [3.5, 8.063, 22.851], [4.931, 4.565, 21.315], [3.846, 1.087, 17.452], [6.936, 6.399, 18.799], [1.097, 2.807, 20.852], [3.816, 2.814, 21.036], [7.931, 9.758, 15.201], [4.015, 4.44, 17.525], [5.273, 7.956, 19.144], [4.93, 8.066, 21.313], [4.933, 1.065, 21.315], [0.736, 0.25, 14.063], [1.056, 8.064, 22.812], [8.739, 4.56, 22.852], [0.507, 5.99, 16.679], [10.186, 8.063, 21.337], [10.494, 4.642, 19.062], [10.495, 1.096, 19.246], [2.488, 8.208, 18.521], [1.057, 1.064, 22.812], [8.743, 1.059, 22.853], [7.76, 8.335, 18.801], [9.07, 6.312, 21.042], [3.499, 4.564, 22.85], [4.858, 4.408, 15.444], [9.202, 8.118, 17.725], [8.998, 1.074, 15.455], [1.924, 5.936, 12.275], [2.515, 1.03, 18.972], [5.614, 2.792, 15.333], [5.636, 6.013, 15.37], [0.839, 3.172, 15.64], [8.376, 6.72, 13.63], [2.766, 2.872, 17.091], [5.354, 2.619, 17.133], [4.39, 7.285, 15.31], [7.453, 10.43, 17.064], [3.044, 7.548, 14.239], [5.682, 6.248, 17.198], [2.004, 5.99, 14.29], [1.821, 9.916, 15.102], [8.606, 6.367, 17.61], [7.119, 2.653, 14.505]]}, "structure_after_r2SCAN": {"cell_angstrom": [10.5, 10.5, 28.0], "elements": "Si Si Si O O Si O Si O O O O O Si O Si O Si O O O Si O O Si O O O O O Si Si Si O Si Si O Si O O O O Si O Si O O O O O Si Si O O O Si Si O O O Si O O Si O O O O O O O O Hf O O O Hf O O O O O O O O O O O Hf Hf O O O O Hf O Hf Hf Hf Hf Hf O O O O Hf O Hf O Hf Hf O O O O Hf O O Hf O Hf Hf Hf O O Hf Hf O Hf Hf O O O O Hf O O O O O O O O O Al O Li O Al Al Li Al O O O O Al O O Al O O", "tags": "100000100111101010100010000011111100110000011010001111111110111101101000122212212212222111111221112121211212122211211122211221112212212111221221111111111111111111", "positions_angstrom": [[4.285, 7.748, 11.289], [4.351, 6.326, 8.728], [2.448, 8.462, 7.88], [2.838, 4.144, 6.04], [7.627, 9.33, 5.182], [5.653, 1.527, 7.629], [5.255, 0.619, 8.911], [7.677, 0.293, 5.876], [6.146, 0.677, 6.31], [3.2, 5.832, 17.27], [7.954, 8.34, 13.255], [3.956, 6.497, 10.279], [5.798, 10.089, 12.855], [7.079, 5.138, 5.982], [7.565, 9.651, 10.997], [1.261, 4.443, 6.289], [0.752, 2.078, 9.311], [0.442, 7.311, 6.23], [4.082, 9.233, 10.632], [1.574, 8.473, 6.496], [0.241, 3.421, 5.488], [9.214, 2.897, 5.805], [8.741, 5.616, 12.112], [8.537, 1.519, 5.146], [8.112, 7.9, 5.812], [5.745, 7.101, 8.57], [7.882, 7.853, 7.433], [10.353, 6.924, 7.681], [9.735, 4.272, 9.948], [7.948, 4.202, 18.942], [0.024, 7.712, 9.144], [9.013, 10.11, 10.431], [6.806, 8.936, 12.225], [0.034, 6.646, 10.369], [7.291, 6.694, 8.422], [4.309, 4.074, 6.718], [9.625, 3.497, 15.29], [8.861, 2.219, 14.641], [3.362, 9.729, 8.228], [4.557, 2.524, 7.03], [8.149, 4.062, 5.42], [8.451, 0.153, 7.294], [8.473, 1.536, 8.162], [9.512, 8.93, 9.442], [3.95, 10.428, 9.546], [7.405, 5.312, 7.574], [1.486, 8.377, 9.166], [3.285, 7.091, 7.794], [7.002, 2.208, 8.232], [9.685, 7.836, 5.378], [5.04, 10.033, 14.322], [9.227, 5.678, 10.63], [8.055, 6.438, 9.782], [3.286, 7.361, 12.484], [1.668, 7.887, 15.211], [0.229, 0.801, 12.748], [1.859, 2.098, 10.53], [8.86, 1.02, 9.648], [1.384, 1.667, 11.997], [4.376, 4.826, 8.153], [0.909, 6.352, 15.101], [5.846, 7.713, 11.746], [1.893, 3.781, 10.449], [0.624, 3.728, 9.315], [0.984, 4.418, 7.909], [3.115, 1.174, 10.158], [6.123, 9.175, 15.121], [9.368, 2.627, 7.402], [10.062, 10.283, 11.663], [7.318, 6.586, 5.248], [1.026, 5.926, 5.652], [5.529, 4.662, 5.792], [1.421, 9.518, 18.617], [4.027, 5.97, 20.995], [6.515, 0.723, 22.754], [4.028, 9.469, 20.996], [6.83, 2.469, 18.748], [6.557, 5.97, 20.797], [1.31, 5.966, 20.818], [2.698, 4.184, 18.993], [6.514, 4.221, 22.751], [3.715, 0.716, 22.815], [3.561, 9.305, 14.306], [8.954, 7.717, 22.817], [1.269, 4.216, 22.774], [6.514, 7.726, 22.747], [9.284, 2.463, 21.002], [9.589, 1.861, 13.208], [6.633, 9.586, 18.687], [4.356, 7.514, 17.388], [4.956, 9.452, 17.384], [0.253, 2.376, 17.271], [5.397, 4.116, 19.114], [6.556, 9.476, 20.793], [2.566, 5.967, 22.398], [10.113, 6.437, 14.217], [1.602, 5.939, 18.598], [9.422, 4.141, 17.361], [10.402, 0.714, 21.297], [9.3, 0.787, 17.62], [7.807, 9.468, 22.382], [4.764, 1.001, 15.014], [1.311, 9.468, 20.816], [10.274, 9.44, 17.469], [5.35, 0.799, 19.123], [2.566, 2.465, 22.397], [7.17, 5.852, 14.459], [10.399, 4.214, 21.3], [8.901, 7.988, 15.947], [7.807, 5.967, 22.384], [2.566, 9.467, 22.398], [9.284, 9.465, 21.0], [0.19, 7.54, 19.021], [2.337, 10.168, 16.692], [6.559, 2.466, 20.794], [1.595, 2.46, 18.743], [8.183, 2.497, 17.231], [7.939, 0.749, 19.158], [7.807, 2.464, 22.383], [3.714, 7.717, 22.814], [5.146, 4.219, 21.278], [4.026, 0.758, 17.431], [7.112, 6.06, 18.755], [1.311, 2.461, 20.815], [4.03, 2.468, 20.998], [8.077, 9.462, 15.186], [4.19, 4.116, 17.509], [5.462, 7.602, 19.108], [5.144, 7.721, 21.276], [5.147, 0.719, 21.277], [0.934, 0.022, 13.972], [1.27, 7.718, 22.774], [8.953, 4.214, 22.815], [0.687, 5.695, 16.622], [10.4, 7.717, 21.3], [10.693, 4.302, 19.022], [10.692, 0.759, 19.203], [2.669, 7.883, 18.498], [1.271, 0.718, 22.774], [8.957, 0.713, 22.816], [7.942, 8.002, 18.752], [9.284, 5.966, 21.005], [3.713, 4.218, 22.812], [5.001, 4.095, 15.409], [9.376, 7.783, 17.672], [9.171, 0.762, 15.416], [2.126, 5.713, 12.235], [2.707, 0.69, 18.948], [5.751, 2.487, 15.318], [5.759, 5.708, 15.328], [1.012, 2.89, 15.633], [8.49, 6.496, 13.608], [2.943, 2.541, 17.067], [5.527, 2.305, 17.11], [4.521, 6.984, 15.288], [7.624, 10.114, 17.035], [3.178, 7.313, 14.229], [5.852, 5.918, 17.15], [2.157, 5.745, 14.228], [1.946, 9.651, 15.067], [8.781, 6.038, 17.565], [7.257, 2.33, 14.506]]}, "run_times": ["melt and quench of 2 cells with the learned potential PET-MAD, 64 runs (162 atoms): 2,732 to 5,122 s each on 4 vCPUs (AMD EPYC, Intel Xeon).", "r²SCAN relaxation, 128 runs (162 atoms): 128 to 1,038 s each on 16 vCPUs (AMD EPYC, Intel Xeon).", "HSE06 single point, 4 runs (162 atoms): 562 to 957 s each on 16 vCPUs (AMD EPYC, Intel Xeon)."]}